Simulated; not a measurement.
{"formula": "Cd5ZnO6", "space_group": "C2/m", "property": "refractive index and optical absorption", "method": {"name": "r²SCAN by independent particles, moved to HSE06's gap, without excitons, local fields, phonons or spin–orbit coupling", "program": "dft", "known_error": "In our tests on 54 crystals with direct gaps over 1.2 eV, it missed the refractive index measured below the gap by 3% on average, while Abbe numbers were about a quarter too high, and absorption near the edge was often only half the measured."}, "notes": ["The onsets share the error of HSE06's gap. In our tests on 31 oxides and halides of Zn, Cd, Ga, In, Ge, Sn or Sb, HSE06's gap was nearly always narrower than the measured one, by 0.55 eV on average.", "The remaining notes are on the crystal's structure and ground state.", "The gap of an oxide of Zn, Cd, In or tetravalent Sn in r²SCAN is often half the real one."], "caution": "Some of these results are doubtful; see the notes after them.", "values": {"refractive_index_at_long_wavelengths": 2.26, "electronic_permittivity": 5.09, "refractive_index_at_589_nm": 2.43, "birefringence_at_long_wavelengths": 0.003, "birefringence_at_589_nm": 0.009, "abbe_number": null, "onset_of_direct_absorption_at_1_per_μm_eV": 2.42, "onset_above_band_gap_eV": 1.4, "onset_of_direct_absorption_at_10_per_μm_eV": 2.97, "direct_absorption_at_589_nm_per_μm": 0.15, "efficiency_of_an_ideal_solar_cell_0.5_μm_thick_by_direct_absorption_percent": 6.0}, "structure": {"cell": {"a": 5.679, "b": 9.861, "c": 5.672, "beta": 109.41}, "sites": [["Cd", "2a", 0, 0, 0], ["Cd", "4g", 0, 0.334, 0], ["Cd", "4h", 0, 0.1668, 0.5], ["Zn", "2d", 0, 0.5, 0.5], ["O", "4i", 0.2675, 0, 0.7306], ["O", "8j", 0.2413, 0.3411, 0.7446]], "relaxed_in": "r²SCAN", "starting_structure": "a calculated one from the Alexandria database"}, "ground_state": {"method": "r²SCAN", "program": "dft", "energy_above_hull_meV_per_atom": 43, "magnetic_order": "none"}, "notes_on_the_results": {"notes": ["Every transition is moved up by 0.84 eV, which makes the least direct gap 1.07 eV, as in HSE06. The band gap in HSE06 is 1.02 eV, and without phonons nothing is absorbed between the two.", "The transition across r²SCAN's least direct gap, at Γ, is forbidden or nearly so: its Kane energy 2|p|²/m is under 0.01 eV. The first transition at that point whose mean Kane energy is 1 eV or more lies 1.36 eV higher.", "Direct absorption that is under 1 per μm, but can still matter in a thick piece, begins at the least direct gap of 1.07 eV.", "The polarisations' onsets lie close together: their spread, from where one reaches 1 per μm to where all do, is 0.03 eV.", "Up to 8 eV, the mean ε₂, smoothed, has a peak of 3.9 at 6.1 eV.", "Light of 589 nm lies above the direct gap, so the index there is the real part of a complex one, which we haven't tested and which can change fast with the wavelength. The mean index rises by 0.2358 from 656 to 486 nm, for an Abbe number of 6.1, which doesn't count, since the crystal absorbs at or near those wavelengths.", "Sunlight (AM1.5G) offers 46.9 mA/cm² above the band gap of 1.02 eV, of which a film 500 nm thick on a mirror, with no reflection at its front, absorbs 9.4. With only the radiative loss of a perfect absorber with that gap, a film's efficiency would be 6.0%. That is as uncertain as the absorption near the edge.", "The shift exceeds the gap that it corrects, so the strength of the absorption near the edge is uncertain."]}, "run_times": {"this_property": ["HSE06 single point with band energies, 2 runs (12 atoms, 5×5×5 k-mesh): 31 s (bands at 1 k-point) and 32 s (bands at 4 k-points) on 16 vCPUs (AMD EPYC).", "r²SCAN single point with independent-particle optics, 2 runs (12 atoms, 6×6×6 k-mesh): 23 s (1 k-point for the optics, 15 empty bands) and 14 min (34 empty bands) on 4 vCPUs (AMD EPYC).", "Together these used 74 vCPU-minutes."]}}